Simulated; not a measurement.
{"formula": "Sc4Pd2CuZn", "space_group": "R-3m", "property": "Bader charges", "method": {"name": "r²SCAN, with Bader's analysis of the density", "program": "our DFT code", "known_error": "In our tests on over 100 crystals, our DFT code's and VASP's mean charges of an element differed by 0.01 e in the median, and by about 0.3 e at most, in perchlorates, where our DFT code's match a calculation with all the electrons."}, "notes": ["A Bader charge is not an oxidation state: in a salt it's usually smaller, and in an alloy it also counts how the atoms share the space.", "Our own script averages the atoms' charges, and gives any maximum of the density on a bond between two like atoms of a non-metal or metalloid to those atoms.", "Electrons between the atoms, as in an electride, count as an atom's unless the density has a maximum there."], "structure": {"cell": {"a": 4.653, "c": 22.799}, "sites": [["Sc", "6c", 0, 0, 0.1226], ["Sc", "6c", 0, 0, 0.3729], ["Pd", "6c", 0, 0, 0.2473], ["Cu", "3a", 0, 0, 0], ["Zn", "3b", 0, 0, 0.5]], "relaxed_in": "r²SCAN", "starting_structure": "a calculated one from the Alexandria database"}, "values": {"mean_charges_e": {"Sc": 1.54, "Pd": -1.92, "Cu": -1.29, "Zn": -1.06}, "mean_basin_volumes_Å3": {"Sc": 11.4, "Pd": 27.1, "Cu": 21.5, "Zn": 21.5}}, "ground_state": {"method": "r²SCAN", "program": "our DFT code", "energy_above_hull_meV_per_atom": 11, "magnetic_order": "none"}, "run_times": {"this_property": ["Our DFT code, r²SCAN single point with Bader charges (8 atoms, 784 k-points): 18 s on 4 vCPUs (AMD EPYC)."]}}